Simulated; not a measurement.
{"material": "amorphous In₅₃Ga₂₈Sn₁₂Hf₇ oxide", "nominal_atomic_percent": {"Ga": 10.79, "Hf": 2.7, "In": 20.42, "O": 61.46, "Sn": 4.62}, "how_its_cells_were_made": "The learned potential PET-MAD-S 1.6 cooled 6 melts of about 102 atoms (starting temperature 3100 to 3600 K) at 68 to 79 K/ps, with its pressure corrected to DFT's, to 45% of their starting temperature, and then to 300 K in a few ps. VASP, in r²SCAN+rVV10 without spin, then relaxed each glass's atoms and volume at 0 K. Springs kept the hot anions from pairing. So fast a quench leaves more disorder than a real glass has, and the composition may really crystallise or unmix.", "cells": 6, "density": {"method": "The volume that VASP's r²SCAN+rVV10 gave after the learned potential's quench.", "known_error": "It was 4% from the measured density (root mean square) in 45 oxide glasses and dense films.", "g_per_cm3": 6.66}, "thermal_conductivity": {"method": "Calculated by the harmonic theory of Allen and Feldman, in r²SCAN+rVV10 without spin, by our plane-wave PAW DFT code. That relaxed each cell's atoms again at its volume, to 0.003 eV/Å, and found its force constants by perturbation theory, at 500 eV and Γ. They were interpolated to 4×4×4 wavevectors, with the long-ranged forces of the Born charges. A mode's diffusivity sums its couplings to the others by the heat flux, and we gave that sum's delta function a Gaussian's standard deviation of 0.98 to 1 meV, which is four spacings of the lower half of the modes. The modes have Bose–Einstein statistics, and the structure is frozen at every temperature. Anharmonicity, the long free paths of sound waves, any electrons' heat and a film's interfaces are left out.", "known_error": "It usually reads low, and it failed its check on films. For about 55 bulk oxide glasses at room temperature, it gave a median 0.8 of the measured value, and 0.65 to 1.1 for eight in ten. About a quarter of those were measured as diffusivities, which we multiplied by our own heat capacities. For 19 oxide and nitride films the median was 0.8 too, but that range was 0.5 to 1.6, and it predicted the changes between one laboratory's films no better than assuming none. In–Zn and In–Ga–Zn oxides read 0.45 to 0.75, and no oxide of Hf or Zr could be checked. Other temperatures are nearly unchecked, and the cold values can be much lower still, as Si₃N₄'s was at 100 K.", "numerical_tests": "In tests on three to fourteen oxide cells each, other k-points, a higher cutoff or HSE06 moved the value at 300 K by under 2%. Twice the atoms moved Al₂O₃'s by 2%, and SiO₂'s by −1 ± 8%. VASP's force constants, with our own sum, agreed within 3% in two cells.", "at_300_k_w_per_m_k": 0.791, "its_standard_error_over_the_cells": 0.01, "by_cell_at_300_k_w_per_m_k": {"1": 0.79, "2": 0.836, "3": 0.8, "4": 0.771, "5": 0.738, "6": 0.812}, "thermal_diffusivity_at_300_k_mm2_per_s": 0.315, "by_temperature_w_per_m_k": {"100 K": 0.435, "150 K": 0.577, "200 K": 0.675, "250 K": 0.744, "300 K": 0.791, "400 K": 0.849, "500 K": 0.881, "600 K": 0.9}}, "minimum_thermal_conductivity": {"method": "Cahill and Pohl's formula, for comparison, with the speeds of sound from Voigt's averages of VASP's r²SCAN+rVV10 elastic constants. For those a learned potential proposed how the ions follow a strain.", "known_error": "For about 75 oxides and nitrides, the value at 300 K was a median 1.0 times the measured one, and 0.7 to 1.6 for eight in ten. Such cells' Young's moduli average about a fifth under the measured ones, so the speeds are probably a tenth low.", "longitudinal_and_transverse_speeds_km_per_s": [5.01, 2.59], "at_300_k_w_per_m_k": 0.93, "at_high_temperature_w_per_m_k": 1.0}, "thermodynamics": {"method": "Our harmonic sums over the same r²SCAN+rVV10 modes of our DFT code, at constant volume.", "known_error": "They weren't checked against measurements. They leave out anharmonicity, expansion, the glass transition and the configurational entropy.", "heat_capacity_j_per_g_k": {"100 K": 0.166, "150 K": 0.242, "200 K": 0.301, "250 K": 0.345, "300 K": 0.377, "400 K": 0.417, "500 K": 0.439, "600 K": 0.453}, "vibrational_entropy_at_300_k_j_per_k_and_mole_of_atoms": 21.1, "zero_point_energy_mev_per_atom": 64.6}, "vibrations": {"method": "Our sums over the same harmonic r²SCAN+rVV10 modes and Allen–Feldman diffusivities of our DFT code, with the cells pooled. A participation ratio is 1 where all atoms share a mode's energy equally.", "known_error": "They weren't checked against measurements. In four cells of various glasses, VASP's wavenumbers agreed within about 5 cm⁻¹ (root mean square). So small a cell describes the lowest band poorly, and overstates a localised mode's participation ratio.", "columns": ["per cent of the modes", "their mean diffusivity in mm²/s", "per cent of the conductivity at 300 K", "their mean participation ratio at Γ", "per cent of the infrared intensity at Γ, by the Born charges of every cell"], "by_wavenumber_per_cm": {"0 to 50": [1.7, 0.847, 6.0, 0.16, 0.1], "50 to 100": [8.7, 0.477, 16.9, 0.26, 1.3], "100 to 150": [11.4, 0.41, 18.6, 0.31, 2.1], "150 to 200": [9.7, 0.359, 13.4, 0.37, 3.7], "200 to 250": [8.8, 0.288, 9.4, 0.39, 7.3], "250 to 300": [7.8, 0.231, 6.4, 0.37, 7.3], "300 to 350": [6.8, 0.213, 4.9, 0.32, 10.1], "350 to 400": [6.1, 0.24, 4.6, 0.26, 12.9], "400 to 450": [6.0, 0.27, 4.8, 0.27, 13.3], "450 to 500": [6.1, 0.262, 4.3, 0.25, 13.2], "500 to 550": [6.0, 0.247, 3.7, 0.26, 9.6], "550 to 600": [5.5, 0.229, 2.9, 0.24, 5.2], "600 to 650": [5.2, 0.193, 2.1, 0.2, 5.9], "650 to 700": [5.0, 0.158, 1.5, 0.16, 4.4], "700 to 750": [3.4, 0.105, 0.6, 0.11, 2.3], "750 to 800": [1.4, 0.041, 0.1, 0.05, 0.9], "800 to 850": [0.4, 0.006, 0.0, 0.03, 0.3]}}, "dielectric_response": {"method": "Perturbation theory in r²SCAN+rVV10 by our DFT code, on a shifted 2×2×2 mesh, with the ions' part from the harmonic modes at Γ. One soft mode can dominate that part in a cell, so these are medians over every cell.", "known_error": "These weren't themselves checked against measurements. In 356 oxide cells both constants were a median 2% above those of a method in VASP, whose static constant erred by about 25% against measured oxides. That one was 1.6 to 1.8 times too high for five of nine films with much La or Zr, and only 0.4 to 0.6 of the four highest measured constants, those of Nb₂O₅, SrTa₂O₆, LaLuO₃ and a bismuth borate.", "electronic_dielectric_constant": 4.21, "static_dielectric_constant": 15.2, "mean_born_charges_e": {"Ga": 2.99, "Hf": 4.92, "In": 3.3, "O": -2.14, "Sn": 4.01}}, "run_times": ["r²SCAN+rVV10 relaxation, perturbation theory with a field and Allen–Feldman sums in our DFT code, 6 runs (101 to 104 atoms): 618 to 775 s each on 16 vCPUs (AMD EPYC)."]}